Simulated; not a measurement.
{"formula": "Au4Si", "space_group": "Im-3m", "property": "optical response and colour of a metal", "method": {"name": "r²SCAN", "program": "dft", "known_error": "In our tests on 21 metals, its reflectance near 633 nm missed the measured one by 4 percentage points in the median, but by 19 to 28 in copper, TiN and AuAl₂, and in an earlier test by 38 in VN."}, "notes": ["The spectrum is that of independent particles, without local fields or spin–orbit coupling. The free electrons' damping isn't calculated, but taken as 0.1 eV. The transitions between bands are smeared by 0.1 eV, and their lifetimes, which would smooth peaks and dips, are left out.", "A reflectance is a flat surface's at normal incidence, and the colour is that of its mirror reflection in daylight. They and ε are means over polarisations. The film is free-standing and has that mean ε, and the sunlight is AM1.5G. The sphere is far smaller than the wavelength, and a value for a range is a mean over photon energy. The dip is the lowest clear local minimum from 390 to 750 nm, and its place is only rough.", "r²SCAN puts the filled d bands of Au too high, so any transitions from them begin too low, in a true metal by some tenths of an eV."], "caution": "Some of these results are doubtful; see the notes after them.", "values": {"unscreened_plasma_energy_of_free_electrons_eV": null, "lowest_plasmon_eV": null, "interband_onset_eV": null, "reflectance_percent": {"450 nm": 70, "550 nm": 65, "633 nm": 64, "650 nm": 65}, "permittivity_at_633_nm": {"ε1": -8.8, "ε2": 25}, "dip_in_reflectance": {"wavelength_nm": 620, "reflectance_percent": 64}, "interband_ε2": {"0.5 eV": 48, "0.75 eV": 110, "1 eV": 75, "1.25 eV": 47, "1.5 eV": 36, "2 eV": 25, "3 eV": 5.9, "5 eV": 5.5}, "plasmonic_quality_−ε1/ε2_at_633_nm": 0.35, "colour_CIELAB": {"L*": 85, "a*": 0, "b*": -3, "C*": 3}, "sunlight_absorbed_by_an_opaque_piece_percent": 33, "daylight_through_a_10_nm_film_percent": 18, "absorption_of_a_small_sphere_in_water_um2_per_um3": {"400 to 700 nm": 19, "700 to 1350 nm": 3.4}, "mean_interband_ε2_from_800_to_2500_nm": 65}, "structure": {"cell": {"a": 5.784}, "sites": [["Au", "8c", 0.25, 0.25, 0.25], ["Si", "2a", 0, 0, 0]], "relaxed_in": "r²SCAN", "starting_structure": "a calculated one from the Open Quantum Materials Database"}, "ground_state": {"method": "r²SCAN", "program": "dft", "energy_above_hull_meV_per_atom": 23, "magnetic_order": "none"}, "notes_on_the_results": {"notes": ["In this method it is a semimetal, whose few free carriers depend on how the Fermi level is smeared. Their plasma energy comes out about 1.5 eV, which is too rough to count as a value, and the plasmon gets none either.", "Up to 8 eV, the mean ε₂ of the transitions between bands has local peaks of 117 at 0.8 eV and 9.7 at 3.8 eV. It is already over 1 at 0.3 eV, the lowest energy that is looked at, so no onset is given.", "Between 0.5 and 5 eV, a small sphere of it in water absorbs with its most prominent peak at 3.08 eV, where its cross-section for each volume is 58 μm² per μm³ and ε is −3.6 + 5.7i. By 5 eV that cross-section has risen further, to 95. The sphere's plasmon needs ε₁ near −3.5 and a small ε₂.", "The remaining notes are on the crystal's structure and ground state.", "The crystal lies 23 meV per atom above another structure of this formula, one from OQMD in space group I-42m.", "The ground state's bands, in r²SCAN, touch or overlap only slightly, and that functional can close a real gap.", "Spin–orbit coupling takes the ground state's density of states at the Fermi level from 0.08 to 0.12 per eV per atom."]}, "run_times": {"this_property": ["r²SCAN single point with independent-particle optics (5 atoms, 9×9×9 k-mesh, 70 bands, k·p interpolation between the k-points): 26 s on 4 vCPUs (Intel Xeon)."]}}